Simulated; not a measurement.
{"formula": "Ni2Ir", "space_group": "C2/m", "property": "magnetocrystalline anisotropy and orbital moments", "method": {"name": "r²SCAN with spin–orbit coupling, in the projected form, by second variation, summed by tetrahedra, without the spins' canting", "program": "dft", "known_error": "On 20 ferromagnetic metals in our tests, given their measured structures and orders, it had the measured easy direction for 16 and the anisotropy constant within a factor of two for 10, but another order can reverse its sign. r²SCAN has no unique form for spins that can tilt. On 60 random magnets with small cells, in the DFT code but with smearing, older PAW data and coarser k-meshes, the spin–orbit part in its multicollinear form, which we trust less, differed from the projected form's by a median of 21%, and had the other sign for 6."}, "notes": ["The anisotropy field is 2K/M, the magnetic hardness is √(K/μ₀M²), and the bound on the energy product is for a coercivity as large as that field.", "With so heavy an element, second variation can be a third off a self-consistent result.", "The anisotropy is for 0 K, and includes the dipolar energy. We haven't tested the orbital moments against measurements.", "An element's sites are numbered as they come in the structure.", "The remaining notes are on the crystal's structure and ground state.", "The magnetic orders were compared without spin–orbit coupling, which is strong on Ir, and can change which is lowest.", "r²SCAN can give a metal moments that are too large, or that the real one lacks, and can choose the wrong order."], "values": {"anisotropy_constant_MJ_per_m3": 25.8, "anisotropy_energy_meV_per_magnetic_atom": 1.9, "easy_axis": "[1 0 0.64]", "hard_axis": "b", "direction_is_clear_of_the_k_point_error": true, "anisotropy_field_T": 87, "magnetic_hardness_parameter": 7.67, "bound_on_the_energy_product_kJ_per_m3": 110, "spin_magnetisation_T": 0.74, "orbital_moments_μB": {"spins along [1 0 0.64]": {"Ni1": 0.033, "Ni2": 0.045, "Ir": 0.105}, "spins along [−0.11 0 1]": {"Ni1": 0.043, "Ni2": 0.035, "Ir": 0.112}}}, "structure": {"cell": {"a": 9.381, "b": 2.622, "c": 6.075, "beta": 105.61}, "sites": [["Ni", "4i", 0.1427, 0, 0.0305], ["Ni", "4i", 0.1964, 0, 0.6393], ["Ir", "4i", 0.4748, 0, 0.7021]], "relaxed_in": "r²SCAN", "starting_structure": "a calculated one from the Alexandria database"}, "ground_state": {"method": "r²SCAN", "program": "dft", "energy_above_hull_meV_per_atom": 63, "magnetic_order": "ferromagnetic"}, "notes_on_the_results": {"notes": ["Spin–orbit coupling is added to the collinear state by second variation. In r²SCAN the spin moments within atomic spheres are Ni1 0.80, Ni2 0.88, Ir 0.73 μB. The magnetic atoms are taken to be those of Ni1, Ni2 and Ir.", "The easiest direction is [1 0 0.64]. Spins along [−0.11 0 1] cost 1.93 meV per magnetic atom more, and along b, the hardest, 2.09. The barrier between the first two is K = 25.84 MJ/m³, to within about 0.64 from the k-points and how they are summed.", "In meV per magnetic atom, the energy along [−0.11 0 1] less that along [1 0 0.64] is made of +1.84 from spin–orbit coupling in second variation with smearing, +0.10 from removing the smearing and +0.00 from the dipolar fields between the atoms (without a sample's shape). Half the change in each element's spin–orbit energy is Ni −0.48, Ir +1.94. That splits what two elements cause together equally between them, and would add up to the first part if second order were exact.", "Orbital moments are means over a site's atoms, projected on orthogonalised (Löwdin) atomic orbitals, in second variation, and positive where parallel to the atom's spin.", "The dipolar part is summed over the spin density of the run without spin–orbit coupling. It leaves out each atom's field on itself, taking an atom to be all the points that lie nearest to it.", "In its projected form, r²SCAN sees the spin density only along the direction that is being tested, so a tilt of the spins away from that direction has no exchange field. Symmetry lets the spins cant when they lie along some of these directions. The projected form leaves out the energy of that canting, which can exceed the whole anisotropy, and reverse its sign.", "The finest k-mesh has 3,840 points. The directions' energies are summed on it by tetrahedra, which have no smearing but converge more slowly with the k-mesh. The density, the spin and orbital moments and the elements' shares have a Gaussian smearing of 0.1 eV. The PAW data and the cutoff, of 627 eV, are the defaults of the DFT code.", "The remaining notes are on the crystal's structure and ground state.", "Another structure of this formula, one from Alexandria in space group Cmcm, lies 16 meV per atom below the crystal."]}, "run_times": {"this_property": ["r²SCAN single point (6 atoms, 480 k-points, spin-polarised): 35 s on 4 vCPUs (Intel Xeon).", "NumPy and SciPy, dipolar sum over the spin density: 3 s on 4 vCPUs (Intel Xeon).", "r²SCAN single point with force-theorem magnetic anisotropy, continued from the converged state (6 atoms, 480 k-points, 3,840-point k-mesh for the non-self-consistent bands, spin-polarised): 5.4 min on 4 vCPUs (Intel Xeon).", "Together these used 24 vCPU-minutes."]}}